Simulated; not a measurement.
{"formula": "TiSnGeO6", "space_group": "P-31c", "property": "dielectric response", "method": {"name": "r²SCAN perturbation theory, at 0 K", "program": "dft", "known_error": "In our tests against measurements, in r²SCAN, electronic permittivities under 5, in transition metals' compounds, were typically 10% off (4 crystals), and static ones from 20 to 40 were 16% off (20, mostly measured at room temperature)."}, "notes": ["The indices and the reflectance, at normal incidence, hold well below the gap and above the vibrations, and the polarisability is by Clausius and Mossotti's relation. A single permittivity is a mean over directions, and the single index and the reflectance follow from the mean electronic permittivity. The principal indices are listed lowest first, and the birefringence is their spread.", "Tensors have x along a and y in the plane of a and b, and a Born tensor is that of the atom at its site's listed position, with a row for each direction of the field.", "The listed frequencies are harmonic, at Γ and transverse, with each degenerate set given once. Stability away from Γ wasn't calculated.", "The values leave out spin–orbit coupling.", "The remaining notes are on the crystal's structure and ground state.", "The gap in r²SCAN is typically 20 to 30% too narrow, by our tests."], "caution": "Some of these results are doubtful; see the notes after them.", "structure": {"cell": {"a": 4.95, "c": 8.871}, "sites": [["Ti", "2c", "1/3", "2/3", 0.25], ["Sn", "2b", 0, 0, 0], ["Ge", "2d", "2/3", "1/3", 0.25], ["O", "12i", 0.0093, 0.3528, 0.6331]], "relaxed_in": "r²SCAN", "starting_structure": "a calculated one from the Alexandria database"}, "values": {"static_permittivity": 21.0, "electronic_permittivity": 4.91, "ionic_permittivity": 16.1, "refractive_index": 2.22, "principal_refractive_indices": [2.104, 2.269, 2.269], "birefringence": 0.165, "reflectance_below_the_gap": 0.143, "electronic_polarisability_Å3_per_formula_unit": 12.7, "static_permittivity_tensor": [[21.5, 0, 0], [0, 21.5, 0], [0, 0, 20.1]], "electronic_permittivity_tensor": [[5.15, 0, 0], [0, 5.15, 0], [0, 0, 4.43]], "born_charges_e": [{"site": "Ti", "mean": 5.52, "tensor": [[6.1, 0, 0], [0, 6.1, 0], [0, 0, 4.36]]}, {"site": "Sn", "mean": 4.91, "tensor": [[4.61, 0.49, 0], [-0.49, 4.61, 0], [0, 0, 5.5]]}, {"site": "Ge", "mean": 4.08, "tensor": [[4.69, 0, 0], [0, 4.69, 0], [0, 0, 2.85]]}, {"site": "O", "mean": -2.42, "tensor": [[-2.99, -0.13, 0.71], [-0.1, -2.15, -0.59], [0.74, -0.62, -2.12]]}], "infrared_active_frequencies_cm-1": [129, 160, 209, 244, 258, 317, 367, 388, 453, 483, 531, 558, 591, 676], "permittivity_that_each_adds": [2.33, 1.06, 1.57, 0.39, 0.0, 6.56, 0.01, 0.02, 0.6, 2.07, 1.05, 0.27, 0.16, 0.02], "other_optical_frequencies_cm-1": [135, 161, 224, 234, 304, 333, 387, 391, 423, 458, 475, 502, 527, 537, 626, 641, 657, 735, 737, 762], "highest_polar_longitudinal_frequency_cm-1": 767}, "ground_state": {"method": "r²SCAN", "program": "dft", "energy_above_hull_meV_per_atom": 63, "magnetic_order": "none"}, "notes_on_the_results": {"notes": ["The k-mesh may be coarse for the vibrations. It wasn't refined further, since a small error in their forces would change the static permittivity by under 4%.", "Of the 16.1 that the ions add to the mean permittivity, 6.56 comes from the vibration at 317 cm⁻¹ (kinetic energy 72% O, 13% Ti and 13% Ge), 2.33 from that at 129 cm⁻¹ (47% Ge and 37% Ti) and 2.07 from that at 483 cm⁻¹ (92% O). The polar vibrations' mean frequency, weighted by what each adds and taken over inverse squares, is 229 cm⁻¹.", "The lowest optical vibration's kinetic energy is 47% Ge and 37% Ti, and the highest one's 77% O and 14% Ti.", "The structure's symmetry forbids piezoelectricity."]}, "run_times": {"this_property": ["r²SCAN DFPT Γ-point phonons, permittivity and Born charges with their ground state (18 atoms, 75 k-points, further k-points of its own for the field's response): 37 s on 16 vCPUs (Intel Xeon)."]}}